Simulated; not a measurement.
{"formula": "SrWO4", "space_group": "I4_1/a", "property": "barrier to an ion's migration", "of": {"ion": "Sr", "charge": 2, "mechanism": "interstitial", "path": "the easiest"}, "method": {"name": "r²SCAN in a supercell, on paths from nudged elastic bands in the learned potential PET-MAD", "program": "The DFT code, with UPET 0.3.1 and ASE 3.30 for the paths", "known_error": "For insulators' own interstitials we have compared only four barriers with measurements, and plain r²SCAN was 0.2 to 0.4 eV too low for F in three fluorites, and 0.06 for Ag in AgBr."}, "notes": ["The barrier is the least energy, above the lowest form of one isolated interstitial, at which the hops that were found join into an endless path. The energy to make the interstitial, its binding to other defects, and zero-point motion are left out.", "The supercell has 96 atoms and repeats every 10.9 Å, with the crystal's lattice held. The interstitial is made by adding Sr²⁺, against a uniform background charge, so no polaron goes with it.", "The potential's own values and the hops' lengths come from structures that the learned potential PET-MAD relaxed and DFT didn't. The potential was trained on r²SCAN, and has no notion of charge.", "Within one search, any second potential only recalculates the energies, with no atom moved, and its figures aren't given here.", "Fixed settings of the search for hops, unless a run says otherwise: BFGS relaxes the defect's forms to 0.015 eV/Å or for 150 steps, whichever comes first. A band starts with 5 to 9 images between its ends, and has springs of 1 eV/Å² and the improved tangent. FIRE moves it to 0.3 eV/Å or for 25 steps, and then, with its top image climbing and looser limits for the others, to 0.04 eV/Å or for 80 steps. A band that passes a resting place is split there. A top image that hasn't settled is then moved on its own, by BFGS. A hop is given up if its ends relax to other places, if over 0.12 eV/Å is left on its top image, or if an atom jumps over 2.2 Å between images. In a larger cell BFGS relaxes each form and saddle to 0.01 eV/Å or for 110 steps, with a saddle kept from moving along its band. Any band still running 120 minutes into the search is stopped, and so is any relaxation at 180 minutes.", "Fixed settings of DFT's correction of a hop: it takes up to 10 quasi-Newton steps, which start from the potential's force constants and move no atom over 0.2 Å. They end once the next is predicted to change the energy by under 0.02 eV, or 0.06 after the last that is allowed, and that change is added. A saddle whose first forces reach 0.15 eV/Å (rms) is also tested by a step off it, if any step is left.", "The values leave out spin–orbit coupling.", "The remaining notes are on the crystal's structure and ground state.", "In a wide-gap oxide of Ti, V, Nb, Ta, Mo or W, the gap in r²SCAN is typically 0 to 15% below the measured edge of absorption, by our tests."], "caution": "Some of these results are doubtful; see the notes after them.", "values": {"barrier_eV": 0.45, "path_crosses_the_crystal": "along a, or along a like direction in a separate row", "hops_calculated_in_DFT": [{"between": "two like interstitial sites", "atoms_move_by_Å": [2.72, 2.71], "saddle_above_the_lowest_form_eV": 0.45}], "neighbours_of_the_ion_that_moves_farthest": {"at_the_limiting_saddle": "5 O at 2.33 to 2.46 Å and 3 W at 3.13 to 3.42 Å", "nearest_other_atom_there": "Sr at 3.04 Å", "nearest_O_there_had_they_not_moved": "1.85 to 2.60 Å", "nearest_O_when_it_is_on_its_lattice_site": "8 at 2.58 to 2.62 Å"}, "by_the_learned_potential_alone": {"barrier_without_size_correction_eV": null, "energies_along_the_limiting_hop_without_size_correction_eV": [0.0, 0.19, 0.33, 0.41, 0.36, 0.27, 0.0], "limiting_hop_bows_by_Å": 0.0}}, "structure": {"origin_choice": 2, "cell": {"a": 5.431, "c": 11.93}, "sites": [["Sr", "4a", 0, 0.25, 0.125], ["W", "4b", 0, 0.25, 0.625], ["O", "16f", 0.1411, 0.015, 0.7076]], "relaxed_in": "r²SCAN", "starting_structure": "a calculated one from the Materials Project"}, "ground_state": {"method": "r²SCAN", "program": "dft", "energy_above_hull_meV_per_atom": 0, "magnetic_order": "none"}, "notes_on_the_results": {"notes": ["As the potential relaxes it in this supercell, without DFT, the interstitial is at (0.50, 0.25, 0.12), with 6 O at 2.32 to 2.47 Å, 2 more O at 3.04 Å and 3 W at 3.13 to 3.18 Å.", "The barrier isn't corrected for the strain between the defect and its periodic copies, which is often worth 0.1 eV. The potential's correction, from a cell of 192 atoms (14.2 Å), wasn't applied, since its energies, on structures that it relaxed and DFT didn't, shift there against each other by up to 1.32 eV, which is more than strain would explain, so the cell's size may matter more than usual. By a sum over point charges, the charge's interaction with its copies makes the barrier too high by about 0.6 eV divided by the static permittivity, which wasn't calculated.", "On the potential's interstitial and saddle, r²SCAN found forces of 0.08 eV/Å (rms). Relaxing them in r²SCAN moved atoms by up to 0.05 Å. That took 1 step for the interstitial and 1 step for the saddle.", "Joining hops into one network in all three directions takes 1.47 eV, by a calculation that rests partly on structures which only the potential relaxed. As the potential relaxes it, the path of the 1.47 eV hop bows 2.3 Å, so there may be other ways between its ends, which weren't followed.", "The potential's own barrier has no value, since the top of a hop that may decide the barrier changes from 1.42 to 0.10 eV between supercells of 96 and 192 atoms. Taken as they stand, its energies give 0.41 eV in this supercell.", "The search follows a limited number of forms and hops, and can miss a lower path. Of 16 candidate hops, 14 were followed to a saddle, and 4 of those proved to be several hops in a row."]}, "run_times": {"this_property": ["The learned potential PET-MAD, relaxations and nudged elastic bands for an interstitial's hops (97 atoms, at least 14 paths, minima and saddles relaxed again with 193 atoms): 1.7 h on 16 vCPUs (Intel Xeon).", "The learned potential PET-MAD, finite-difference Hessian to precondition DFT's steps, 2 runs (97 atoms): 1.7 to 1.8 min each on 4 vCPUs (Intel Xeon).", "r²SCAN single point, 4 runs (97 atoms, 1 k-point, charged cell): 30 to 40 s each on 4 vCPUs (AMD EPYC), summing to 2.3 min.", "Together these used 28 vCPU-hours."]}}